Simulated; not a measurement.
{"formula": "MgHfO3", "space_group": "R-3", "property": "surface energy and band edges", "of": {"face": "(0 0 0 1)", "termination": "Mg, with 3 O at 0.89 Å beneath it as cut"}, "method": {"name": "r²SCAN on a slab, with HSE06 for the band edges that are marked so", "program": "dft", "known_error": "In our tests on ten faces, ionisation energies were on average 0.4 eV off in HSE06 and 0.8 in r²SCAN, and up to 1.1 and 1.7 too low (MgO), and seven faces' affinities 0.3 and 0.4 eV off on average, and up to 0.9 and 1.2; the surface energy is untested."}, "notes": ["The band edges are the crystal's own, and leave out the face's states in the gap.", "The cut breaks 24.6 Mg–O (2.19 Å) bonds per nm², for the two new faces together.", "The slab is bare and stoichiometric. A learned potential (PET-OMat) chose its cut and starting positions, from which r²SCAN relaxed it, with its middle held. A reconstruction may have been missed.", "The values leave out spin–orbit coupling.", "The remaining notes are on the crystal's structure and ground state.", "The gap in r²SCAN is typically 20 to 30% too narrow, by our tests."], "caution": "Some of these results are doubtful; see the notes after them.", "structure": {"cell": {"a": 5.303, "c": 14.121}, "sites": [["Mg", "6c", 0, 0, 0.145], ["Hf", "6c", 0, 0, 0.3564], ["O", "18f", 0.0057, 0.3028, 0.2513]], "relaxed_in": "r²SCAN", "starting_structure": "a calculated one from the Alexandria database", "slab": {"atoms": 50, "thickness_A": 23.5, "surface_cell": {"a": 5.3, "b": 5.3, "gamma": 120.0}}}, "values": {"surface_energy_J_per_m2": 1.07, "ionisation_energy_eV": 6.02, "electron_affinity_eV": 0.4, "ionisation_energy_hse06_eV": 6.78, "electron_affinity_hse06_eV": 0.02, "gap_at_face_eV": 5.24, "empty_surface_states_below_conduction_bottom_eV": 0.38, "tensile_surface_stress_averaged_over_directions_N_per_m": -3.1, "outer_atoms_move_out_from_slab_middle_A": {"Mg": -0.59}}, "ground_state": {"method": "r²SCAN", "program": "dft", "energy_above_hull_meV_per_atom": 56, "magnetic_order": "none"}, "notes_on_the_results": {"notes": ["The lowest of the face's empty states lies only 0.78 eV under the vacuum level, and so may reach well outside the face.", "The remaining notes are on the crystal's structure and ground state.", "Another structure of this formula, one from Alexandria in space group R3c, lies 24 meV per atom below the crystal."]}, "run_times": {"this_property": ["The learned potential PET-OMat, first guess at the structure, which DFT may not use (10 atoms): 11 s on 4 vCPUs (AMD EPYC).", "The learned potential PET-OMat, screening and relaxations of candidate slabs, 3 runs (at most 128 atoms): from 49 s (1 face) to 5.2 min (14 faces) on 16 vCPUs (Intel Xeon), summing to 7.2 min.", "r²SCAN relaxation in a fixed cell, 6 runs (cell with vacuum): from 8 s (30 atoms, 16 k-points, 6 steps) to 35 s (60 atoms, 12 k-points, 6 steps) on 16 vCPUs, summing to 2.0 min.", "r²SCAN single point, 7 runs: from 7 s (30 atoms, 9 k-points, cell with vacuum) to 30 s (40 atoms, 6 k-points, cell with vacuum) on 4 vCPUs, summing to 2.0 min.", "r²SCAN single point, 5 runs (cell with vacuum): from 10 s (50 atoms, 16 k-points) to 50 s (40 atoms, 12 k-points) on 16 vCPUs, summing to 2.3 min.", "r²SCAN single point with band energies, 3 runs (cell with vacuum): from 17 s (50 atoms, 16 k-points, bands at 14 k-points) to 48 s (60 atoms, 12 k-points, bands at 29 k-points) on 16 vCPUs (AMD EPYC), summing to 1.7 min.", "r²SCAN single point with band energies (10 atoms, 4×4×4 k-mesh, bands at 1 k-point): 4 s on 4 vCPUs (Intel Xeon).", "HSE06 single point with band energies (10 atoms, 4×4×4 k-mesh, bands at 5 k-points): 15 s on 16 vCPUs (AMD EPYC).", "HSE06 single point, 3 runs (cell with vacuum): from 37 s to 50 s (both of those: 30 atoms, 9 k-points) on 16 vCPUs, summing to 2.2 min.", "Together these used 4.3 vCPU-hours.", "These runs were for 3 cuts of its faces together."]}}